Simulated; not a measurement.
{"formula": "V5Ru6Sb", "space_group": "C2/m", "property": "altermagnetism and spin splitting", "method": {"name": "r²SCAN", "program": "dft", "known_error": "Its classing of a given order agreed with a second analysis for all 137 antiferromagnets in our tests, so it is as sure as the calculated order and structure."}, "notes": ["These values belong to the calculated collinear order, which may well not be the real one, and another order would have others.", "The values leave out spin–orbit coupling.", "The remaining notes are on the crystal's structure and ground state.", "r²SCAN can give a metal moments that are too large, or that the real one lacks, and can choose the wrong order."], "caution": "The crystal's structure or ground state is in some doubt; see the notes after the results.", "values": {"is_altermagnet": false, "largest_spin_moment_within_a_sphere_μB": 0.76}, "structure": {"cell": {"a": 13.485, "b": 5.891, "c": 4.351, "beta": 104.22}, "sites": [["V", "2a", 0, 0, 0], ["V", "4i", 0.1764, 0, 0.634], ["V", "4i", 0.3229, 0, 0.3631], ["Ru", "4h", 0, 0.2381, 0.5], ["Ru", "8j", 0.1624, 0.2443, 0.1244], ["Sb", "2b", 0, 0.5, 0]], "relaxed_in": "r²SCAN", "starting_structure": "a calculated one from the Alexandria database"}, "ground_state": {"method": "r²SCAN", "program": "dft", "energy_above_hull_meV_per_atom": 42, "magnetic_order": "antiferromagnetic", "kind_of_order_is_decided_in_this_method": false}, "notes_on_the_results": {"notes": ["In the calculated order, spins are parallel out to 2.95 Å, and opposed in all of the V2–V3 pairs at 3.30 Å and in none of the V2–V2 pairs at 3.89 Å. An element's sites are numbered as they come in the structure. The real crystal's pattern can be another.", "It isn't an altermagnet, since a translation takes one spin's atoms to the other's, which makes the two spins' bands the same at every k-point. None of the orders that were searched is one.", "The remaining notes are on the crystal's structure and ground state.", "The crystal's relaxation began in space group Immm with 12 atoms in the primitive cell, and didn't keep that symmetry.", "The magnetic order is undecided, since the runs disagree on how the lowest states rank.", "Against the structure on which the magnetic orders were first compared, the lowest one's relaxation strains the crystal by up to 4.1% and shifts atoms by up to 0.18 Å."]}}